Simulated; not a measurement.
{"formula": "SrCrSn2F8", "space_group": "Pmmm", "property": "band gap and magnetic moments under pressure", "method": {"name": "r²SCAN+U (U = 1 eV on Cr), from cells of slightly less and more volume with the shape and atoms relaxed, at 0 K", "program": "dft", "known_error": "In our tests of r²SCAN on nine mostly stiff crystals without moments, the gap's dE/d ln V was on average 1.0 eV from the measured one and its dE/dP 7 meV per GPa, though a soft crystal's error per GPa can be many times that, and those tests say nothing of a magnet's slopes."}, "notes": ["The slopes leave out spin–orbit coupling, which can change them.", "The remaining notes are on the crystal's structure and ground state.", "In our tests on five chlorides and bromides, the gap in r²SCAN with a U was up to 1.5 eV too narrow. We have tested no fluoride, whose gap may be several eV too narrow.", "r²SCAN+U can choose the wrong magnetic order, or give one to a crystal that really has none."], "caution": "Some of these results are doubtful; see the notes after them.", "values": {"gap_slope_with_pressure_meV_per_GPa": -27.0, "gap_slope_with_log_volume_eV": 1.7, "least_direct_gap_slope_with_log_volume_eV": 1.6, "log_moment_slope_with_log_volume": 0.06, "hydrostatic_bulk_modulus_GPa": 62.9}, "structure": {"cell": {"a": 4.204, "b": 5.723, "c": 7.673}, "sites": [["Sr", "1a", 0, 0, 0], ["Cr", "1c", 0, 0, 0.5], ["Sn", "2t", 0.5, 0.5, 0.2668], ["F", "2o", 0.5, 0.2312, 0], ["F", "2p", 0.5, 0.2568, 0.5], ["F", "4u", 0, 0.2297, 0.2915]], "relaxed_in": "r²SCAN+U (U = 1 eV on Cr)", "starting_structure": "a calculated one from the Alexandria database"}, "ground_state": {"method": "r²SCAN+U", "program": "dft", "energy_above_hull_meV_per_atom": 163, "band_gap_eV": 2.2, "band_gap_with_spin_orbit_eV": 2.19, "magnetic_order": "antiferromagnetic"}, "notes_on_the_results": {"notes": ["With 2% less and more volume (steps of 0.02 in ln V), and the shape and atoms relaxed, in the same magnetic order, the pressure changes by +1.34 and −1.18 GPa, which is a bulk modulus of 62.9 GPa. Each 1% of volume changes a by 0.39%, b by 0.39% and c by 0.22%.", "The r²SCAN+U gap changes by −37 meV when squeezed and by +31 meV when stretched, so dE/d ln V is 1.70 eV and dE/dP is −27.0 meV per GPa.", "The least direct gap changes by −34 meV when squeezed and by +30 meV when stretched, so its dE/d ln V is 1.60 eV and its dE/dP is −25.4 meV per GPa.", "The integral of the spin density's size, which is 0.34 μB per atom, changes by −0.12% when squeezed and by +0.12% when stretched, so d ln m/d ln V is 0.06.", "A small strain leads to a lower energy, so the structure may be unstable, and these results are for it with its symmetry kept."]}, "run_times": {"this_property": ["r²SCAN+U relaxation in a fixed cell, 6 runs (24 atoms, 120 k-points, spin-polarised): from 21 s (1 step) to 46 s (5 steps) on 16 vCPUs (AMD EPYC), summing to 3.0 min.", "r²SCAN+U single point with band energies, 3 runs (24 atoms, 120 k-points, bands at 52 k-points, spin-polarised): 32 to 47 s each on 16 vCPUs (AMD EPYC), summing to 2.0 min.", "Together these used 81 vCPU-minutes."]}}